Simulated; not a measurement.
{"formula": "Ba6P2NSe", "space_group": "P2_1/c", "property": "relaxed structure and formation energy", "method": {"name": "r²SCAN+rVV10", "program": "dft"}, "notes": ["A learned potential took the relaxation's first steps, and DFT finished it. No distortion of lower symmetry was looked for, except any that an order of spins or orbitals brings, so the crystal may be unstable against one.", "The hull is built from a list of measured and predicted phases of these elements, in the same method. Most of those were relaxed by a learned potential and then loosely by DFT, which in a few left the potential's cell as it was.", "The states at the Fermi level are averaged over about 0.1 eV.", "A label such as Ba1 counts that element's sites, in the structure's order.", "Our list of phases has no other structure of this formula, so none was compared."], "caution": "Some of these results are doubtful; see the notes after them.", "structure": {"cell": {"a": 7.427, "b": 8.394, "c": 13.162, "beta": 123.78}, "sites": [["Ba", "4e", 0.0888, 0.2064, 0.4308], ["Ba", "4e", 0.2269, 0.6684, 0.4302], ["Ba", "4e", 0.3696, 0.052, 0.2288], ["P", "4e", 0.2004, 0.0989, 0.7467], ["N", "2a", 0, 0, 0], ["Se", "2d", 0.5, 0, 0.5]], "relaxed_in": "r²SCAN+rVV10", "before_relaxation": {"source": "a calculated one from the Alexandria database", "space_group": "P2_1/c", "cell": {"a": 7.529, "b": 8.415, "c": 13.367, "beta": 122.56}, "sites": [["Ba", "4e", 0.0921, 0.2065, 0.4308], ["Ba", "4e", 0.2181, 0.6695, 0.4235], ["Ba", "4e", 0.3731, 0.0512, 0.2302], ["P", "4e", 0.1962, 0.0987, 0.7422], ["N", "2a", 0, 0, 0], ["Se", "2d", 0.5, 0, 0.5]]}}, "values": {"formation_energy_eV_per_atom": -1.223, "energy_above_hull_meV_per_atom": 76, "cohesive_energy_eV_per_atom": 4.02, "band_gap_eV": 0.0, "states_at_fermi_level_per_eV_per_atom": 0.26, "unenhanced_sommerfeld_coefficient_mJ_per_K2_per_mol_of_atoms": 0.62, "density_g_per_cm3": 4.77, "volume_Å3_per_atom": 34.1, "magnetic_order": "ferromagnetic", "kind_of_order_is_decided_in_this_method": false, "net_moment_μB_per_formula_unit": 0.97, "dimensions_of_bonding": 3, "is_polar": false, "nearest_neighbours_Å": {"Ba–N": 2.72, "Ba–Se": 3.17, "Ba–P": 3.22}, "neighbours": {"Ba1": "1 N at 2.83 Å, 1 Se at 3.17 Å, 3 P (1 at 3.33, 1 at 3.39 and 1 at 3.87 Å) and 2 Ba at 3.84 Å", "Ba2": "1 N at 2.72 Å, 3 P (1 at 3.22, 1 at 3.33 and 1 at 4.05 Å), 1 Se at 3.26 Å and 5 Ba at 3.83 to 4.01 Å", "Ba3": "1 N at 2.76 Å, 1 Se at 3.17 Å and 2 P at 3.25 and 3.28 Å [BaNSeP₂, with angles of 86 to 137°]", "P": "8 Ba (6 at 3.22 to 3.39 and 2 at 3.87 to 4.05 Å)", "N": "6 Ba (2 at 2.72, 2 at 2.76 and 2 at 2.83 Å)", "Se": "6 Ba (4 at 3.17 and 2 at 3.26 Å)"}, "lowest_mixture_of_other_formulas": [{"formula": "Ba3P2", "space_group": "I-42d", "share_of_atoms": 0.5, "formation_energy_eV_per_atom": -1.259, "structure_is_from": "the Materials Project"}, {"formula": "Ba2N", "space_group": "R-3m", "share_of_atoms": 0.3, "formation_energy_eV_per_atom": -0.637, "structure_is_from": "the Materials Project"}, {"formula": "BaSe", "space_group": "Fm-3m", "share_of_atoms": 0.2, "formation_energy_eV_per_atom": -2.395, "structure_is_from": "the Materials Project"}], "energy_above_that_mixture_meV_per_atom": 76}, "notes_on_the_results": {"notes": ["Through their 3 P, 1 N and 1 Se, Ba1 and Ba2 each share edges with 9 Ba, and corners with 13 Ba (Ba–N/P/Se–Ba 89 to 180°). Through its 2 P, 1 N and 1 Se, Ba3 shares edges with 6 Ba, and corners with 12 Ba (Ba–N/P/Se–Ba 88 to 180°).", "The formation energy is relative to bcc Ba, black P (measured enthalpies usually start from red P or else from white P, which lies higher), N₂ molecules and trigonal Se.", "The magnetic order is undecided, since a rougher run with opposed spins, which are slight within the atomic spheres, ended near or below parallel spins and wasn't followed up. DFT often gives a metal weak moments that the real one lacks, so this one's may not be real.", "It has no gap, as the valence and conduction bands overlap, by at least 0.32 eV."], "on_the_method": {"known_error": "On compounds with a large volume per atom in our tests, it missed measured formation enthalpies by 0.06 eV per atom and volumes by 1.7% on average. Its competing phases and elements may have used any of our builds. Put on one zero, their energies agreed within 0.13 meV per atom in nine of ten, but about one magnetic run in fifty ended in another state."}}, "run_times": {"relaxation_and_ground_state": ["The learned potential PET-MAD, first guess at the structure, which DFT may not use (20 atoms): 14 s on 4 vCPUs (AMD EPYC).", "r²SCAN+rVV10 single point, 13 runs (20 atoms): from 12 s (18 k-points, spin-polarised) to 2.5 min (140 k-points, spin-polarised) on 16 vCPUs, summing to 11 min.", "r²SCAN+rVV10 relaxation, 2 runs (20 atoms, 60 k-points, 5 steps): 37 s and 63 s (spin-polarised) on 16 vCPUs (Intel Xeon).", "r²SCAN+rVV10 single point with band energies, 4 runs (20 atoms, 140 k-points, spin-polarised): from 62 s (bands at 17 k-points) to 1.8 min (bands at 119 k-points) on 16 vCPUs (Intel Xeon), summing to 5.6 min.", "Together these used 5.0 vCPU-hours."]}}